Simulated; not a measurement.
{"title": "Infrared bands before and after a step. Co-reactant's ligand exchange, on amorphous InGaZnO₄ with 6.9 OH per nm²: first AlMe₂(OiPr) monomer binds at O–H and loses Me as CH₄; and in this step H₂O replaces the grafted group's Me with OH, releasing CH₄", "sort": "co-reactant's ligand exchange", "process": "Steps of this sort occur in a co-reactant's half-cycle of atomic layer deposition. These molecules and this surface are one of many combinations that were calculated for comparison, and need not be a working process.", "equation": "O–AlMe(OiPr)* + H₂O → O–Al(OH)(OiPr)* + CH₄", "notation": "A star marks what is bound to the surface. The atoms before a grafted atom count the surface's hydrogens that its ligands have taken, and it may be bonded to more. Me is methyl and OiPr is isopropoxo.", "surface": "amorphous InGaZnO₄ with 6.9 OH per nm², carrying the product of O–H* + AlMe₂(OiPr) → O–AlMe(OiPr)* + CH₄. Its Al atom is bonded to two O of the face's own", "molecules": ["AlMe₂(OiPr), isopropoxodimethylaluminium (DMAI)", "H₂O, water", "CH₄, methane"], "series": [{"series": "on several surfaces: first AlMe₂(OiPr) monomer binds at X–H and loses Me as CH₄; and in this step H₂O replaces the grafted group's Me with OH, releasing CH₄", "what_changes": "the surface", "here": "amorphous InGaZnO₄ with 6.9 OH per nm²"}, {"series": "on amorphous InGaZnO₄ with 6.9 OH per nm²: first a precursor of Al binds at O–H and loses Me as CH₄; and in this step H₂O replaces the grafted group's Me with OH, releasing CH₄", "what_changes": "the rest of the precursor", "here": "AlMe₂(OiPr) monomer"}], "method": {"structures": "The slab was cut from a glass that the learned potential PET-MAD-S 1.6 quenched from the melt, and that r²SCAN+rVV10 relaxed to zero stress. Its lower part is held, and carries three split water molecules. That potential placed the water, and annealed the slab, and r²SCAN+rVV10 then chose among several forms. This is one patch of 1.2 nm² of one glass, whose sites differ from each other and from other patches'. A learned potential (or in a few steps a rule) proposed the step's product, and r²SCAN+rVV10 in our DFT code relaxed it and the surface before the step. Lower forms may exist. The periodic cell is 10.83 by 10.76 Å at 88°, with about 10 Å of vacuum along z. For this record each method relaxed all but the 49 held atoms again, in that same cell, by our quasi-Newton optimiser on VASP's forces, to 0.015 eV/Å unless a doubt says otherwise.", "dft": "Plane-wave PAW DFT in VASP 6.6.1, with a cutoff of 520 eV, the Γ point alone, Gaussian smearing of 0.01 eV, a dipole correction, and no spin unless a note says so. A value is r²SCAN+rVV10's unless it names another method.", "vibrations": "Each method's force constants are from central differences of its forces, at ±0.03 Å, or ±0.015 Å for an H on C, N, O, F or another H. Only the atoms whose positions are listed move: the added and the reacting groups, some other groups whose bond to H the step stretches, shortens or turns, and some of the atoms that hold them. The others are held in place, and atoms that a translation of the slab relates share their constants.", "bands": "A band gathers nearby modes with one assignment, and gives their summed intensity and their mean wavenumber, weighted by the intensities of r²SCAN+rVV10's modes. Another method's modes, and those with every moving H replaced by D, are matched by overlap, and left out where that is poor. Modes under 300 cm⁻¹ aren't given, nor the slab's own, nor most that are dark because like groups move out of phase. A band's coupling is the kinetic energy that the held neighbours would have as free masses, as a share of its own. It's stated from 4%, where the band is less sure, and the band is left out from 8%, or from 30% for a ligand's own motion. Some that are given still lie among the slab's own phonons, and would mix with them.", "assignments": "Our code makes the assignments, by each bond's share of the potential energy and the bends' kinetic energies. Shares are rough for bends, and for bonds in a ring or a bridge, so a name with a share under half is unsure too. “On” lists a group's bonded neighbours, and a dash says nothing of a bond's order. Symmetric and antisymmetric compare a bridge's bonds to like atoms, and otherwise the like bonds of the atom that is named first. A skeletal bend changes the directions of the named atom's bonds to heavy atoms. Its share is scaled down above 1100 cm⁻¹, where such motion is mostly recoil. A force constant is the Cartesian one between the bond's two atoms, along the bond, and not a valence one.", "intensities": "An intensity is the usual double-harmonic one, per mole of cells, for only the named directions of the field. The normal one is from the slope of the whole cell's dipole, so it includes the slab's screening, and is that for a field in the vacuum. That slope is found from the forces in fields of ±0.1 V/Å in PBEsol, and otherwise from the displacements. The in-plane one sums both directions, from PBEsol's Born charges by perturbation theory, with no dipole correction. These are rough on so few k-points, and what their sum misses zero by is taken off the slab's own heavy atoms. ", "anharmonicity": "“With anharmonicity” is an estimate for stretches of H, which takes each bond as a Morse oscillator whose exponent is from DFT's forces at ±0.06 Å, with one exponent for all of a carbon's H. It's rough for hydrogen-bonded groups."}, "known_errors": ["Against 27 measured bands of groups on oxides and nitrides, mostly as powders or films, r²SCAN+rVV10's wavenumbers (with anharmonicity for stretches of H, and otherwise harmonic) are a median 1.5% off, or 27 cm⁻¹, with 11 too high. 25 are within 6%, and the worst is 9% off. Of 24 differences of 20 cm⁻¹ or more between like bands, 19 have the right sign, and their median error is 60%. 2 more measured bands couldn't be matched with a calculated one. 1 hadn't finished, and couldn't turn the verdict. That missed our marks, which were a median of 2.5%, nine in ten within 6%, four signs in five, and differences to 50%.", "Intensities weren't checked on surfaces. In 21 measured bands of 8 small gases, r²SCAN+rVV10's are a median 18% off, and lie between 0.7 and 1.6 times the measured ones, which are themselves unsure by 10 to 20%.", "The former's intensities of over 10 km/mol changed by a median of under 1% (at most 87%).", "The former's intensities of over 10 km/mol changed by a median 3% (at most 25%).", "Wavenumbers are unscaled, and are for this one structure at rest, with its periodic images moving in phase. Overtones, Fermi resonances, line widths, temperature, other conformers and sites, and coupling to groups that are held are all left out."], "before_the_step": {"moving_atoms": "AlGa₂InZnC₄H₁₀O₃", "modes_given": "38 of 66", "bands": [{"assignment": "antisymmetric C–H stretch of CH₃ on C", "at": "C110 C112", "modes": 4, "harmonic_per_cm": {"r²SCAN+rVV10": 3095, "rev-vdW-DF2": 3009, "PBEsol": 3029}, "range_per_cm": [3077, 3107], "with_anharmonicity_per_cm": 2968, "harmonic_with_D_per_cm": 2292, "normal_intensity_km_per_mol": {"r²SCAN+rVV10": 11, "rev-vdW-DF2": 10, "PBEsol": 6.5}, "in_plane_intensity_km_per_mol": {"PBEsol": 40}, "bond_Å": {"r²SCAN+rVV10": 1.094, "rev-vdW-DF2": 1.102, "PBEsol": 1.104}, "force_constant_eV_per_Å2": 29.7}, {"assignment": "antisymmetric C–H stretch of CH₃ on Al", "at": "C106", "modes": 2, "harmonic_per_cm": {"r²SCAN+rVV10": 3083, "rev-vdW-DF2": 3000, "PBEsol": 3032}, "with_anharmonicity_per_cm": 2955, "harmonic_with_D_per_cm": 2278, "normal_intensity_km_per_mol": {"r²SCAN+rVV10": 1.1, "rev-vdW-DF2": 0.8, "PBEsol": 0.7}, "in_plane_intensity_km_per_mol": {"PBEsol": 25}, "bond_Å": {"r²SCAN+rVV10": 1.095, "rev-vdW-DF2": 1.103, "PBEsol": 1.104}, "force_constant_eV_per_Å2": 29.8}, {"assignment": "symmetric C–H stretch of CH₃ on C", "at": "C110 C112", "modes": 2, "harmonic_per_cm": {"r²SCAN+rVV10": 3005, "rev-vdW-DF2": 2930, "PBEsol": 2938}, "range_per_cm": [2997, 3018], "by_field_per_cm": {"normal": 3016, "in_plane": 3003}, "with_anharmonicity_per_cm": 2878, "harmonic_with_D_per_cm": 2160, "normal_intensity_km_per_mol": {"r²SCAN+rVV10": 5.5, "rev-vdW-DF2": 4.8, "PBEsol": 3.6}, "in_plane_intensity_km_per_mol": {"PBEsol": 17}, "bond_Å": {"r²SCAN+rVV10": 1.094, "rev-vdW-DF2": 1.103, "PBEsol": 1.104}, "force_constant_eV_per_Å2": 29.7}, {"assignment": "symmetric C–H stretch of CH₃ on Al", "at": "C106", "modes": 1, "harmonic_per_cm": {"r²SCAN+rVV10": 3003, "rev-vdW-DF2": 2927, "PBEsol": 2946}, "with_anharmonicity_per_cm": 2875, "harmonic_with_D_per_cm": 2157, "normal_intensity_km_per_mol": {"r²SCAN+rVV10": 9.5, "rev-vdW-DF2": 8.4, "PBEsol": 5.4}, "in_plane_intensity_km_per_mol": {"PBEsol": 0.2}, "bond_Å": {"r²SCAN+rVV10": 1.095, "rev-vdW-DF2": 1.103, "PBEsol": 1.104}, "force_constant_eV_per_Å2": 29.8}, {"assignment": "C–H stretch of CH on two C and O", "at": "C111", "modes": 1, "harmonic_per_cm": {"r²SCAN+rVV10": 3000, "rev-vdW-DF2": 2921, "PBEsol": 2923}, "with_anharmonicity_per_cm": 2867, "harmonic_with_D_per_cm": 2211, "normal_intensity_km_per_mol": {"r²SCAN+rVV10": 7.8, "rev-vdW-DF2": 6.4, "PBEsol": 8.1}, "in_plane_intensity_km_per_mol": {"PBEsol": 6.3}, "bond_Å": {"r²SCAN+rVV10": 1.098, "rev-vdW-DF2": 1.107, "PBEsol": 1.109}, "force_constant_eV_per_Å2": 28.5}, {"assignment": "antisymmetric deformation of CH₃ on C", "at": "C110 C112", "modes": 4, "harmonic_per_cm": {"r²SCAN+rVV10": 1488, "rev-vdW-DF2": 1442, "PBEsol": 1421}, "range_per_cm": [1466, 1502], "harmonic_with_D_per_cm": 1070, "normal_intensity_km_per_mol": {"r²SCAN+rVV10": 6.0, "rev-vdW-DF2": 5.6, "PBEsol": 6.5}, "in_plane_intensity_km_per_mol": {"PBEsol": 6.2}}, {"assignment": "antisymmetric deformation of CH₃ on Al", "at": "C106", "modes": 2, "harmonic_per_cm": {"r²SCAN+rVV10": 1445, "rev-vdW-DF2": 1401, "PBEsol": 1376}, "range_per_cm": [1441, 1447], "harmonic_with_D_per_cm": 1043, "normal_intensity_km_per_mol": {"r²SCAN+rVV10": 0.0, "rev-vdW-DF2": 0.0, "PBEsol": 0.0}, "in_plane_intensity_km_per_mol": {"PBEsol": 4.8}}, {"assignment": "umbrella of CH₃ on C", "at": "C110 C112", "share_percent": 75, "modes": 2, "harmonic_per_cm": {"r²SCAN+rVV10": 1390, "rev-vdW-DF2": 1354, "PBEsol": 1334}, "range_per_cm": [1383, 1401], "normal_intensity_km_per_mol": {"r²SCAN+rVV10": 5.6, "rev-vdW-DF2": 4.7, "PBEsol": 6.0}, "in_plane_intensity_km_per_mol": {"PBEsol": 59}}, {"assignment": "bend of CH on two C and O", "at": "C111", "share_percent": 63, "mixed_with": "umbrella of CH₃ on C (26%)", "modes": 2, "harmonic_per_cm": {"r²SCAN+rVV10": 1374, "rev-vdW-DF2": 1331, "PBEsol": 1310}, "range_per_cm": [1357, 1375], "normal_intensity_km_per_mol": {"r²SCAN+rVV10": 0.0, "rev-vdW-DF2": 0.6, "PBEsol": 0.2}, "in_plane_intensity_km_per_mol": {"PBEsol": 5.3}}, {"assignment": "umbrella of CH₃ on Al", "at": "C106", "modes": 1, "harmonic_per_cm": {"r²SCAN+rVV10": 1213, "rev-vdW-DF2": 1182, "PBEsol": 1155}, "harmonic_with_D_per_cm": 959, "normal_intensity_km_per_mol": {"r²SCAN+rVV10": 20, "rev-vdW-DF2": 12, "PBEsol": 12}, "in_plane_intensity_km_per_mol": {"PBEsol": 3.0}}, {"assignment": "rock of CH₃ on C", "at": "C110 C112", "share_percent": 62, "modes": 1, "harmonic_per_cm": {"r²SCAN+rVV10": 1198, "rev-vdW-DF2": 1163, "PBEsol": 1154}, "harmonic_with_D_per_cm": 1022, "normal_intensity_km_per_mol": {"r²SCAN+rVV10": 0.1, "rev-vdW-DF2": 0.0, "PBEsol": 4.2}, "in_plane_intensity_km_per_mol": {"PBEsol": 24}}, {"assignment": "C–C stretch of CH₃ on C", "at": "C110 C112", "share_percent": 51, "mixed_with": "rock of CH₃ on C (26%)", "modes": 1, "harmonic_per_cm": {"r²SCAN+rVV10": 1161, "rev-vdW-DF2": 1129, "PBEsol": 1133}, "normal_intensity_km_per_mol": {"r²SCAN+rVV10": 1.4, "rev-vdW-DF2": 1.1, "PBEsol": 0.6}, "in_plane_intensity_km_per_mol": {"PBEsol": 8.5}, "bond_Å": {"r²SCAN+rVV10": 1.516, "rev-vdW-DF2": 1.521, "PBEsol": 1.515}, "force_constant_eV_per_Å2": 18.8}, {"assignment": "rock of CH₃ on C", "at": "C110 C112", "share_percent": 73, "modes": 1, "harmonic_per_cm": {"r²SCAN+rVV10": 1132, "rev-vdW-DF2": 1097, "PBEsol": 1094}, "normal_intensity_km_per_mol": {"r²SCAN+rVV10": 19, "rev-vdW-DF2": 16, "PBEsol": 23}, "in_plane_intensity_km_per_mol": {"PBEsol": 44}}, {"assignment": "O–C stretch of CH on two C and O", "at": "C111", "share_percent": 50, "mixed_with": "C–C stretch of CH₃ on C (23%)", "modes": 1, "harmonic_per_cm": {"r²SCAN+rVV10": 957, "rev-vdW-DF2": 925, "PBEsol": 944}, "normal_intensity_km_per_mol": {"r²SCAN+rVV10": 19, "rev-vdW-DF2": 17, "PBEsol": 16}, "in_plane_intensity_km_per_mol": {"PBEsol": 83}, "bond_Å": {"r²SCAN+rVV10": 1.456, "rev-vdW-DF2": 1.464, "PBEsol": 1.452}, "force_constant_eV_per_Å2": 14.2}, {"assignment": "rock of CH₃ on C", "at": "C110 C112", "share_percent": 71, "mixed_with": "C–C stretch of CH₃ on C (16%)", "modes": 2, "harmonic_per_cm": {"r²SCAN+rVV10": 943, "rev-vdW-DF2": 911, "PBEsol": 899}, "range_per_cm": [933, 946], "harmonic_with_D_per_cm": 713, "normal_intensity_km_per_mol": {"r²SCAN+rVV10": 1.1, "rev-vdW-DF2": 0.7, "PBEsol": 0.4}, "in_plane_intensity_km_per_mol": {"PBEsol": 2.3}}, {"assignment": "Al–O stretch of O on Al, Ga and Zn", "at": "O69", "share_percent": 38, "mixed_with": "skeletal bend at Ga on five O (17%)", "modes": 1, "harmonic_per_cm": {"r²SCAN+rVV10": 852, "rev-vdW-DF2": 821, "PBEsol": 817}, "harmonic_with_D_per_cm": 842, "bond_Å": {"r²SCAN+rVV10": 1.761, "rev-vdW-DF2": 1.775, "PBEsol": 1.774}, "force_constant_eV_per_Å2": 15.4}, {"assignment": "C–C stretch of CH₃ on C", "at": "C110 C112", "share_percent": 50, "mixed_with": "O–C stretch of CH on two C and O (22%)", "modes": 1, "harmonic_per_cm": {"r²SCAN+rVV10": 840, "rev-vdW-DF2": 813, "PBEsol": 830}, "harmonic_with_D_per_cm": 729, "normal_intensity_km_per_mol": {"r²SCAN+rVV10": 26, "rev-vdW-DF2": 37, "PBEsol": 0.0}, "in_plane_intensity_km_per_mol": {"PBEsol": 25}, "bond_Å": {"r²SCAN+rVV10": 1.516, "rev-vdW-DF2": 1.521, "PBEsol": 1.515}, "force_constant_eV_per_Å2": 18.8}, {"assignment": "Al–O stretch of O on Al, Ga and In", "at": "O82", "share_percent": 45, "mixed_with": "In–O stretch of O on Al, Ga and In (16%)", "modes": 1, "harmonic_per_cm": {"r²SCAN+rVV10": 750, "rev-vdW-DF2": 719, "PBEsol": 716}, "harmonic_with_D_per_cm": 748, "bond_Å": {"r²SCAN+rVV10": 1.784, "rev-vdW-DF2": 1.799, "PBEsol": 1.797}, "force_constant_eV_per_Å2": 12.6}, {"assignment": "Al–C stretch of CH₃ on Al", "at": "C106", "share_percent": 38, "mixed_with": "skeletal bend at Al on C and three O (22%); rock of CH₃ on Al (20%)", "modes": 1, "harmonic_per_cm": {"r²SCAN+rVV10": 687, "rev-vdW-DF2": 665, "PBEsol": 661}, "harmonic_with_D_per_cm": 644, "bond_Å": {"r²SCAN+rVV10": 1.944, "rev-vdW-DF2": 1.955, "PBEsol": 1.95}, "force_constant_eV_per_Å2": 12.8}, {"assignment": "rock of CH₃ on Al", "at": "C106", "share_percent": 64, "modes": 2, "harmonic_per_cm": {"r²SCAN+rVV10": 672, "rev-vdW-DF2": 650, "PBEsol": 645}, "range_per_cm": [668, 675], "harmonic_with_D_per_cm": 548}, {"assignment": "skeletal bend at Al on C and three O", "at": "Al105", "share_percent": 21, "mixed_with": "Ga–O stretch of O on Al, Ga and Zn (19%)", "coupling_percent": 5, "modes": 1, "harmonic_per_cm": {"r²SCAN+rVV10": 528, "rev-vdW-DF2": 501, "PBEsol": 503}, "harmonic_with_D_per_cm": 515}, {"assignment": "rock of CH₃ on C", "at": "C110", "share_percent": 20, "mixed_with": "skeletal bend at Al on C and three O (19%)", "modes": 1, "harmonic_per_cm": {"r²SCAN+rVV10": 458, "rev-vdW-DF2": 436, "PBEsol": 436}, "harmonic_with_D_per_cm": 412}, {"assignment": "skeletal bend at Al on C and three O", "at": "Al105", "share_percent": 23, "modes": 2, "harmonic_per_cm": {"r²SCAN+rVV10": 440, "rev-vdW-DF2": 419, "PBEsol": 419}, "range_per_cm": [430, 445], "harmonic_with_D_per_cm": 408}], "strongest_left_out_for_their_coupling": ["skeletal bend at Al on C and three O", "Ga–O stretch of O on Al, Ga and In"], "agreement": "rev-vdW-DF2's wavenumbers lie a mean 3.3% below r²SCAN+rVV10's, and it agrees on the order of 45 of 45 pairs of bands 20 to 200 cm⁻¹ apart. PBEsol's wavenumbers lie a mean 3.5% below r²SCAN+rVV10's, and it agrees on the order of 45 of 45 pairs of bands 20 to 200 cm⁻¹ apart."}, "after_the_step": {"moving_atoms": "AlGa₂InZnC₃H₈O₄", "modes_given": "33 of 60", "bands": [{"assignment": "O–H stretch of OH on Al", "at": "O121", "modes": 1, "harmonic_per_cm": {"r²SCAN+rVV10": 3910, "rev-vdW-DF2": 3779, "PBEsol": 3804}, "with_anharmonicity_per_cm": 3725, "harmonic_with_D_per_cm": 2848, "bond_Å": {"r²SCAN+rVV10": 0.955, "rev-vdW-DF2": 0.965, "PBEsol": 0.966}, "force_constant_eV_per_Å2": 52.8}, {"assignment": "antisymmetric C–H stretch of CH₃ on C", "at": "C110 C112", "modes": 4, "harmonic_per_cm": {"r²SCAN+rVV10": 3095, "rev-vdW-DF2": 3008, "PBEsol": 3025}, "range_per_cm": [3076, 3110], "with_anharmonicity_per_cm": 2968, "harmonic_with_D_per_cm": 2292, "normal_intensity_km_per_mol": {"r²SCAN+rVV10": 13, "rev-vdW-DF2": 12, "PBEsol": 8.7}, "in_plane_intensity_km_per_mol": {"PBEsol": 39}, "bond_Å": {"r²SCAN+rVV10": 1.094, "rev-vdW-DF2": 1.103, "PBEsol": 1.104}, "force_constant_eV_per_Å2": 29.7}, {"assignment": "C–H stretch of CH on two C and O", "at": "C111", "modes": 1, "harmonic_per_cm": {"r²SCAN+rVV10": 3028, "rev-vdW-DF2": 2946, "PBEsol": 2947}, "with_anharmonicity_per_cm": 2898, "harmonic_with_D_per_cm": 2232, "normal_intensity_km_per_mol": {"r²SCAN+rVV10": 1.5, "rev-vdW-DF2": 0.2, "PBEsol": 0.1}, "in_plane_intensity_km_per_mol": {"PBEsol": 2.0}, "bond_Å": {"r²SCAN+rVV10": 1.096, "rev-vdW-DF2": 1.105, "PBEsol": 1.108}, "force_constant_eV_per_Å2": 29.3}, {"assignment": "symmetric C–H stretch of CH₃ on C", "at": "C110 C112", "modes": 2, "harmonic_per_cm": {"r²SCAN+rVV10": 3006, "rev-vdW-DF2": 2928, "PBEsol": 2932}, "range_per_cm": [2997, 3019], "by_field_per_cm": {"normal": 3018, "in_plane": 3003}, "with_anharmonicity_per_cm": 2880, "harmonic_with_D_per_cm": 2160, "normal_intensity_km_per_mol": {"r²SCAN+rVV10": 6.7, "rev-vdW-DF2": 5.4, "PBEsol": 5.2}, "in_plane_intensity_km_per_mol": {"PBEsol": 17}, "bond_Å": {"r²SCAN+rVV10": 1.094, "rev-vdW-DF2": 1.103, "PBEsol": 1.104}, "force_constant_eV_per_Å2": 29.6}, {"assignment": "antisymmetric deformation of CH₃ on C", "at": "C110 C112", "modes": 4, "harmonic_per_cm": {"r²SCAN+rVV10": 1488, "rev-vdW-DF2": 1443, "PBEsol": 1422}, "range_per_cm": [1468, 1500], "harmonic_with_D_per_cm": 1071, "normal_intensity_km_per_mol": {"r²SCAN+rVV10": 6.6, "rev-vdW-DF2": 6.5, "PBEsol": 7.5}, "in_plane_intensity_km_per_mol": {"PBEsol": 5.9}}, {"assignment": "umbrella of CH₃ on C", "at": "C110 C112", "share_percent": 63, "mixed_with": "bend of CH on two C and O (24%)", "modes": 2, "harmonic_per_cm": {"r²SCAN+rVV10": 1393, "rev-vdW-DF2": 1357, "PBEsol": 1337}, "range_per_cm": [1386, 1401], "normal_intensity_km_per_mol": {"r²SCAN+rVV10": 5.5, "rev-vdW-DF2": 5.2, "PBEsol": 5.6}, "in_plane_intensity_km_per_mol": {"PBEsol": 54}}, {"assignment": "bend of CH on two C and O", "at": "C111", "share_percent": 52, "mixed_with": "umbrella of CH₃ on C (39%)", "modes": 2, "harmonic_per_cm": {"r²SCAN+rVV10": 1378, "rev-vdW-DF2": 1336, "PBEsol": 1315}, "range_per_cm": [1359, 1378], "normal_intensity_km_per_mol": {"r²SCAN+rVV10": 0.3, "rev-vdW-DF2": 0.3, "PBEsol": 0.5}, "in_plane_intensity_km_per_mol": {"PBEsol": 4.5}}, {"assignment": "rock of CH₃ on C", "at": "C110 C112", "share_percent": 62, "modes": 1, "harmonic_per_cm": {"r²SCAN+rVV10": 1197, "rev-vdW-DF2": 1162, "PBEsol": 1155}, "harmonic_with_D_per_cm": 1020, "normal_intensity_km_per_mol": {"r²SCAN+rVV10": 0.0, "rev-vdW-DF2": 0.1, "PBEsol": 0.5}, "in_plane_intensity_km_per_mol": {"PBEsol": 22}}, {"assignment": "C–C stretch of CH₃ on C", "at": "C110 C112", "share_percent": 51, "mixed_with": "rock of CH₃ on C (26%)", "modes": 1, "harmonic_per_cm": {"r²SCAN+rVV10": 1161, "rev-vdW-DF2": 1130, "PBEsol": 1135}, "normal_intensity_km_per_mol": {"r²SCAN+rVV10": 1.6, "rev-vdW-DF2": 1.2, "PBEsol": 0.5}, "in_plane_intensity_km_per_mol": {"PBEsol": 9.7}, "bond_Å": {"r²SCAN+rVV10": 1.515, "rev-vdW-DF2": 1.521, "PBEsol": 1.514}, "force_constant_eV_per_Å2": 18.9}, {"assignment": "rock of CH₃ on C", "at": "C110 C112", "share_percent": 74, "modes": 1, "harmonic_per_cm": {"r²SCAN+rVV10": 1129, "rev-vdW-DF2": 1096, "PBEsol": 1093}, "normal_intensity_km_per_mol": {"r²SCAN+rVV10": 22, "rev-vdW-DF2": 18, "PBEsol": 27}, "in_plane_intensity_km_per_mol": {"PBEsol": 44}}, {"assignment": "O–C stretch of CH on two C and O", "at": "C111", "share_percent": 51, "mixed_with": "C–C stretch of CH₃ on C (25%)", "modes": 1, "harmonic_per_cm": {"r²SCAN+rVV10": 954, "rev-vdW-DF2": 922, "PBEsol": 944}, "normal_intensity_km_per_mol": {"r²SCAN+rVV10": 26, "rev-vdW-DF2": 22, "PBEsol": 22}, "in_plane_intensity_km_per_mol": {"PBEsol": 90}, "bond_Å": {"r²SCAN+rVV10": 1.461, "rev-vdW-DF2": 1.469, "PBEsol": 1.457}, "force_constant_eV_per_Å2": 13.6}, {"assignment": "rock of CH₃ on C", "at": "C110 C112", "share_percent": 73, "mixed_with": "C–C stretch of CH₃ on C (15%)", "modes": 2, "harmonic_per_cm": {"r²SCAN+rVV10": 938, "rev-vdW-DF2": 910, "PBEsol": 900}, "range_per_cm": [931, 944], "harmonic_with_D_per_cm": 717, "normal_intensity_km_per_mol": {"r²SCAN+rVV10": 1.2, "rev-vdW-DF2": 1.4, "PBEsol": 0.3}, "in_plane_intensity_km_per_mol": {"PBEsol": 2.7}}, {"assignment": "Al–O stretch of OH on Al", "at": "O121", "share_percent": 50, "mixed_with": "Al–O stretch of O on Al, Ga and Zn (24%)", "modes": 1, "harmonic_per_cm": {"r²SCAN+rVV10": 908, "rev-vdW-DF2": 874, "PBEsol": 879}, "harmonic_with_D_per_cm": 901, "bond_Å": {"r²SCAN+rVV10": 1.704, "rev-vdW-DF2": 1.718, "PBEsol": 1.713}, "force_constant_eV_per_Å2": 23.3}, {"assignment": "C–C stretch of CH₃ on C", "at": "C110 C112", "share_percent": 53, "mixed_with": "O–C stretch of CH on two C and O (22%)", "modes": 1, "harmonic_per_cm": {"r²SCAN+rVV10": 841, "rev-vdW-DF2": 816, "PBEsol": 832}, "harmonic_with_D_per_cm": 730, "normal_intensity_km_per_mol": {"r²SCAN+rVV10": 9.5, "rev-vdW-DF2": 10, "PBEsol": 7.5}, "in_plane_intensity_km_per_mol": {"PBEsol": 34}, "bond_Å": {"r²SCAN+rVV10": 1.515, "rev-vdW-DF2": 1.521, "PBEsol": 1.514}, "force_constant_eV_per_Å2": 18.9}, {"assignment": "Al–O stretch of OH on Al", "at": "O121", "share_percent": 36, "mixed_with": "skeletal bend at Ga on five O (15%)", "modes": 1, "harmonic_per_cm": {"r²SCAN+rVV10": 792, "rev-vdW-DF2": 763, "PBEsol": 765}, "harmonic_with_D_per_cm": 784, "bond_Å": {"r²SCAN+rVV10": 1.704, "rev-vdW-DF2": 1.718, "PBEsol": 1.713}, "force_constant_eV_per_Å2": 23.3}, {"assignment": "Al–O stretch of O on Al, Ga and In", "at": "O82", "share_percent": 46, "mixed_with": "In–O stretch of O on Al, Ga and In (16%)", "modes": 1, "harmonic_per_cm": {"r²SCAN+rVV10": 756, "rev-vdW-DF2": 727, "PBEsol": 726}, "harmonic_with_D_per_cm": 756, "bond_Å": {"r²SCAN+rVV10": 1.776, "rev-vdW-DF2": 1.79, "PBEsol": 1.788}, "force_constant_eV_per_Å2": 13.1}, {"assignment": "Al–O stretch of O on Al, C and Ga", "at": "O113", "share_percent": 29, "mixed_with": "skeletal bend at O on Al, C and Ga (18%)", "modes": 1, "harmonic_per_cm": {"r²SCAN+rVV10": 665, "rev-vdW-DF2": 645, "PBEsol": 647}, "harmonic_with_D_per_cm": 616, "bond_Å": {"r²SCAN+rVV10": 1.837, "rev-vdW-DF2": 1.852, "PBEsol": 1.84}, "force_constant_eV_per_Å2": 9.2}, {"assignment": "bend of OH on Al", "at": "O121", "share_percent": 72, "modes": 1, "harmonic_per_cm": {"r²SCAN+rVV10": 644, "rev-vdW-DF2": 633, "PBEsol": 629}, "harmonic_with_D_per_cm": 511}, {"assignment": "skeletal bend at Al on four O", "at": "Al105", "share_percent": 25, "mixed_with": "Ga–O stretch of O on Al, Ga and Zn (17%)", "coupling_percent": 5, "modes": 1, "harmonic_per_cm": {"r²SCAN+rVV10": 537, "rev-vdW-DF2": 513, "PBEsol": 514}, "harmonic_with_D_per_cm": 539}, {"assignment": "skeletal bend at Al on four O", "at": "Al105", "share_percent": 28, "modes": 4, "harmonic_per_cm": {"r²SCAN+rVV10": 447, "rev-vdW-DF2": 428, "PBEsol": 430}, "range_per_cm": [427, 462], "by_field_per_cm": {"normal": 443, "in_plane": 448}, "harmonic_with_D_per_cm": 415}], "strongest_left_out_for_their_coupling": ["skeletal bend at Al on four O"], "agreement": "rev-vdW-DF2's wavenumbers lie a mean 3.1% below r²SCAN+rVV10's, and it agrees on the order of 37 of 37 pairs of bands 20 to 200 cm⁻¹ apart. PBEsol's wavenumbers lie a mean 3.1% below r²SCAN+rVV10's, and it agrees on the order of 37 of 37 pairs of bands 20 to 200 cm⁻¹ apart."}, "difference_spectrum": {"about": "r²SCAN+rVV10's harmonic spectrum of the moving groups alone, after the step less before, for a field along the normal, with Gaussian lines 20 cm⁻¹ wide at half height. These are its largest peaks above 1020 cm⁻¹ that come from the bands given, each as the km/mol of one line of the same height. A band that only shifts makes a loss beside a gain, though one of the two can be too low or too weak to be listed. Gases aren't included. Nor are any groups that were held, whose intensities can change by as much or more, as an adsorbate screens or turns them.", "peaks": [{"per_cm": 3910, "mostly": "O–H stretch of OH on Al"}, {"per_cm": 3103, "gain": 1.8, "mostly": "antisymmetric C–H stretch of CH₃ on C"}, {"per_cm": 3027, "gain": 2.6, "mostly": "symmetric C–H stretch of CH₃ on C"}, {"per_cm": 3002, "mostly": "symmetric C–H stretch of CH₃ on Al"}, {"per_cm": 1213, "loss": 20, "mostly": "umbrella of CH₃ on Al"}, {"per_cm": 1141, "mostly": "rock of CH₃ on C"}, {"per_cm": 1124, "gain": 6.2, "mostly": "rock of CH₃ on C"}], "held_groups": "By PBEsol's forces in fields of ±0.1 V/Å, and with each bond as a local mode, the held bonds' stretches' summed normal intensity goes from 52 to 58 km/mol for 7 O–H."}, "run_times": ["r²SCAN+rVV10 relaxation in VASP, after a rough warm-up in PBEsol, 2 runs (118 to 120 atoms): 2,439 to 2,932 s each on 32 vCPUs (AMD EPYC).", "r²SCAN+rVV10 force constants and dipole derivatives by finite differences in VASP, after a rough warm-up in PBEsol, 18 runs (118 to 120 atoms): 2,617 to 17,118 s each on 32 vCPUs (AMD EPYC, Intel Xeon).", "rev-vdW-DF2 relaxation in VASP, after a rough warm-up in PBEsol, 2 runs (118 to 120 atoms): 2,811 to 3,358 s each on 16 vCPUs (AMD EPYC).", "rev-vdW-DF2 force constants and dipole derivatives by finite differences in VASP, after a rough warm-up in PBEsol, 12 runs (118 to 120 atoms): 2,121 to 18,022 s each on 16 vCPUs (AMD EPYC, Intel Xeon).", "PBEsol relaxation in VASP, after a rough warm-up in PBEsol, 2 runs (118 to 120 atoms): 1,531 to 1,711 s each on 16 vCPUs (AMD EPYC, Intel Xeon).", "PBEsol force constants and dipole derivatives by finite differences in VASP, after a rough warm-up in PBEsol, 12 runs (118 to 120 atoms): 1,217 to 9,361 s each on 16 vCPUs (AMD EPYC).", "PBEsol Born charges by perturbation theory in VASP, after a rough warm-up in PBEsol, 2 runs (118 to 120 atoms): 5,693 to 13,881 s each on 16 vCPUs (AMD EPYC).", "PBEsol forces in two fields along the normal in VASP, after a rough warm-up in PBEsol, 2 runs (118 to 120 atoms): 621 to 872 s each on 16 vCPUs (Intel Xeon)."]}